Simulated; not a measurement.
{"formula": "NpOS", "space_group": "P4/nmm", "property": "electric field gradients and quadrupole couplings", "method": {"name": "r²SCAN", "program": "dft", "known_error": "These runs use the DFT code's usual PAW data, as the ground state did."}, "notes": ["The gradients are for atoms at rest. Vzz is the tensor's principal value of largest size. A coupling is the size of eQVzz/h, for the isotope's tabulated quadrupole moment Q (Stone, IAEA, INDC(NDS)-0833, 2021).", "Spin–orbit coupling is left out, which can move the gradients at and beside Np. In our tests it moved some heavy elements' by next to nothing, and Bi's in Bi₂Se₃ by over half.", "The gradients are those of the magnetic state, whose order, uneven filling of the orbitals or slight distortion can give a site a gradient or an asymmetry that the structure's symmetry forbids. Where it makes a site's atoms differ, the largest is given. An NQR line leaves out the hyperfine field of that order, which would split it.", "The remaining notes are on the crystal's structure and ground state.", "A partly filled 5f shell has several states in r²SCAN, and a calculation can end in one that is up to 0.1 eV per atom above the lowest, with another gap and another ranking of the magnetic orders.", "The ground state's moments on neptunium are the spins alone, without the orbital moments that spin–orbit coupling brings. The real moments on neptunium, and their order, may be quite different, or they may vanish.", "r²SCAN puts the filled 5f levels of neptunium too high and the empty ones too low, which can close a gap, and then makes its magnetic order unreliable.", "Without a U, r²SCAN can turn an insulating oxide or halide with moments into a metal.", "r²SCAN can give a metal moments that are too large, or that the real one lacks, and can choose the wrong order."], "caution": "Some of these results are doubtful; see the notes after them.", "structure": {"origin_choice": 2, "cell": {"a": 3.821, "c": 6.723}, "sites": [["Np", "2c", 0.25, 0.25, 0.1966], ["O", "2a", 0.75, 0.25, 0], ["S", "2c", 0.25, 0.25, 0.6347]], "relaxed_in": "r²SCAN", "starting_structure": "a measured one from the Crystallography Open Database"}, "values": {"sites": {"Np": {"Vzz_1e21_V_per_m2": null}, "O": {"Vzz_1e21_V_per_m2": -0.6, "asymmetry": 0.07, "Vzz_axis": "at right angles to c", "isotope": "17O", "quadrupole_coupling_size_MHz": 0.374, "highest_NQR_line_MHz": 0.112}, "S": {"Vzz_1e21_V_per_m2": -3.5, "asymmetry": 0.1, "isotope": "33S", "quadrupole_coupling_size_MHz": 5.87, "highest_NQR_line_MHz": 2.94}}}, "ground_state": {"method": "r²SCAN", "program": "dft", "energy_above_hull_meV_per_atom": 0, "magnetic_order": "ferromagnetic"}, "notes_on_the_results": {"notes": ["In 10²¹ V/m², Vzz comes out as −5.89 (asymmetry 0.67) at Np. That isn't given as a value, since the f shell may be partly filled, and this calculation can't be relied on for which of its orbitals are filled.", "By Löwdin's projections in the DFT code, O's p orbital along the axis of Vzz holds 1.61 electrons, and the two across it 1.60 each on average. These counts move charge from anions to cations, so they compare only between sites with like neighbours, and to about 0.03 electron. In our tests an imbalance of under 0.2 electron followed the gradient poorly.", "At S, a coarser mesh of k-points may change the gradient by up to a quarter, or by 0.04 × 10²¹ V/m² where it is small.", "The remaining notes are on the crystal's structure and ground state.", "A distortion to a lower symmetry strains the crystal by up to 0.2% and shifts atoms by up to 0.02 Å, which is averaged out in the structure that is given."]}, "run_times": {"this_property": ["r²SCAN single point with electric field gradients, 3 runs (6 atoms, 4,032 k-points, spin-polarised): 29 to 58 s each on 16 vCPUs (Intel Xeon), summing to 2.0 min.", "r²SCAN search for the lowest filling of the orbitals with electric field gradients (6 atoms, 4,032 k-points, spin-polarised): 88 s on 16 vCPUs (Intel Xeon).", "r²SCAN single point with electric field gradients on a coarser k-mesh as a check, 3 runs (6 atoms, 1,848 k-points, spin-polarised): 67 to 94 s each on 4 vCPUs (Intel Xeon), summing to 4.0 min.", "r²SCAN search for the lowest filling of the orbitals with electric field gradients on a coarser k-mesh as a check (6 atoms, 1,848 k-points, spin-polarised): 4.0 min on 4 vCPUs (Intel Xeon).", "r²SCAN single point (6 atoms, 392 k-points, spin-polarised): 44 s on 4 vCPUs (AMD EPYC).", "Together these used 91 vCPU-minutes."]}}